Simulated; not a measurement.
{"formula": "Ni8AlSi2", "space_group": "Immm", "property": "relaxed structure and formation energy", "method": {"name": "r²SCAN", "program": "dft", "known_error": "On alloys and other crystals with few anions or none in our tests, it missed measured formation enthalpies by 0.05 eV per atom and volumes by 1.5% on average. Its competing phases and elements may have used any of our builds. Put on one zero, their energies agreed within 0.13 meV per atom in nine of ten, but about one magnetic run in fifty ended in another state."}, "notes": ["A learned potential took the relaxation's first steps, and DFT finished it. No distortion of lower symmetry was looked for, except any that an order of spins or orbitals brings, so the crystal may be unstable against one.", "The hull is built from a list of measured and predicted phases of these elements, in the same method. Most of those were relaxed by a learned potential and then loosely by DFT, which in a few left the potential's cell as it was.", "In our tests the cohesive energies of 22 transition metals missed by 0.4 eV per atom on average, and a compound carries its elements' errors in proportion.", "The states at the Fermi level are averaged over about 0.1 eV.", "A label such as Ni1 counts that element's sites, in the structure's order.", "The formation energy is relative to ferromagnetic fcc Ni, fcc Al and diamond Si.", "Our list of phases has no other structure of this formula, so none was compared."], "values": {"formation_energy_eV_per_atom": -0.424, "energy_above_hull_meV_per_atom": 35, "cohesive_energy_eV_per_atom": 4.98, "band_gap_eV": 0.0, "states_at_fermi_level_per_eV_per_atom": 0.46, "unenhanced_sommerfeld_coefficient_mJ_per_K2_per_mol_of_atoms": 1.09, "density_g_per_cm3": 7.58, "volume_Å3_per_atom": 11.0, "magnetic_order": "none", "dimensions_of_bonding": 3, "is_polar": false, "nearest_neighbours_Å": {"Ni–Si": 2.3, "Ni–Al": 2.43, "Ni–Ni": 2.43}, "neighbours": {"Ni1": "2 Si at 2.36 Å, 7 Ni (2 at 2.46, 1 at 2.48 and 4 at 2.52 Å) and 2 Al at 2.61 Å", "Ni2": "8 Ni (2 at 2.43, 2 at 2.46 and 4 at 2.52 Å), 2 Al at 2.43 Å and 2 Si at 2.51 Å [cuboctahedron]", "Ni3": "3 Si (2 at 2.30 and 1 at 2.35 Å), 8 Ni at 2.43 to 2.75 Å and 1 Al at 2.46 Å", "Al": "12 Ni (4 at 2.43, 4 at 2.46 and 4 at 2.61 Å) [cuboctahedron]", "Si": "10 Ni at 2.30 to 2.51 Å"}, "shortest_distances_of_other_pairs_Å": {"Al–Si": 3.33, "Al–Al": 3.65, "Si–Si": 3.65}, "lowest_mixture_of_other_formulas": [{"formula": "Ni3Si", "space_group": "Pm-3m", "share_of_atoms": 0.364, "formation_energy_eV_per_atom": -0.437, "structure_is_from": "the Materials Project"}, {"formula": "Ni6AlSi", "space_group": "P4/mmm", "share_of_atoms": 0.364, "formation_energy_eV_per_atom": -0.431, "structure_is_from": "the Materials Project"}, {"formula": "Ni4AlSi", "space_group": "Pmc2_1", "share_of_atoms": 0.273, "formation_energy_eV_per_atom": -0.527, "structure_is_by_analogy": true}], "energy_above_that_mixture_meV_per_atom": 35}, "structure": {"cell": {"a": 3.645, "b": 6.216, "c": 10.685}, "sites": [["Ni", "4g", 0, 0.3007, 0], ["Ni", "4i", 0, 0, 0.1499], ["Ni", "8l", 0, 0.2211, 0.337], ["Al", "2b", 0, 0.5, 0.5], ["Si", "4j", 0.5, 0, 0.3117]], "relaxed_in": "r²SCAN", "before_relaxation": {"source": "a calculated one from the Alexandria database", "space_group": "Immm", "cell": {"a": 3.685, "b": 6.301, "c": 10.778}, "sites": [["Ni", "4g", 0, 0.3017, 0], ["Ni", "4i", 0, 0, 0.1494], ["Ni", "8l", 0, 0.2207, 0.3373], ["Al", "2b", 0, 0.5, 0.5], ["Si", "4j", 0.5, 0, 0.3112]]}}, "notes_on_the_results": {"notes": ["The relaxed crystal is itself among the listed phases, one from Alexandria.", "No lower state came from starting with parallel or opposed spins."]}, "run_times": {"relaxation_and_ground_state": ["The learned potential PET-OMat, first guess at the structure, which DFT may not use (11 atoms): 11 s on 4 vCPUs (AMD EPYC).", "r²SCAN single point, 13 runs: from 7 s (11 atoms, 300 k-points, light settings) to 43 s (22 atoms, 150 k-points, spin-polarised, light settings) on 4 vCPUs, summing to 4.7 min.", "r²SCAN relaxation (11 atoms, 300 k-points, 6 steps): 29 s on 4 vCPUs (Intel Xeon Platinum 8375C).", "r²SCAN single point with band energies (11 atoms, 432 k-points, bands at 307 k-points): 56 s on 4 vCPUs (Intel Xeon 6975P-C).", "Together these used 25 vCPU-minutes."]}}